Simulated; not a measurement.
{"formula": "NH6AsO4", "space_group": "I-42d", "property": "the elastic constants, and the bulk, shear and Young's moduli, in HSE06", "method": {"name": "small strains in HSE06, starting from the crystal as relaxed in HSE06", "program": "dft", "run_in": "HSE06", "in_general": "The crystal is relaxed in HSE06, with D3 dispersion if its ground state is in HSE06+D3 or has layers, chains or molecules, and strained slightly along each independent direction, in its magnetic order. Each cell's atoms are relaxed on a coarse k-mesh, and r²SCAN's change of stress on a fine one corrects for that, except in magnetic, correlated or nearly gapless insulators. The moduli are Hill's means at 0 K. The DFT code relaxes the crystal and each strained cell's atoms, and gives the stresses. Our own scripts combine them and fit the constants.", "caveats": ["In the real crystal, the H of each of the shortest hydrogen bonds lies in one of two places at random. Here it lies midway between them."]}, "structure": {"cell": {"a": 7.496, "c": 8.291}, "sites": [["N", "4a", 0, 0, 0], ["H", "8d", 0.3441, 0.25, 0.125], ["H", "16e", 0.0202, 0.6118, 0.3202], ["As", "4b", 0, 0, 0.5], ["O", "16e", 0.0909, 0.6627, 0.8639]], "relaxed_in": "HSE06", "starting_structure": "a calculated one from the Materials Project"}, "values": {"bulk_modulus_in_HSE06_in_GPa": null, "shear_modulus_in_HSE06_in_GPa": null, "Young's_modulus_in_HSE06_in_GPa": null}, "notes_on_the_results": {"notes": ["There are no elastic constants in HSE06. The strained cells are first relaxed in r²SCAN, from the hybrid's structure. There a strain of about 1% moves atoms by up to 0.26 Å, too far for the stresses to be taken as linear in it, and one cell gains 3 meV per atom by that. So in that functional, and at that lattice, the crystal is very soft along that motion, or unstable."]}, "run_times": {"this_calculation": ["r²SCAN relaxation in a fixed cell for the elastic constants, 5 runs (24 atoms, 5×5×5 k-mesh): from 23 s (5 steps) to 2.5 min (26 steps) on 16 vCPUs, summing to 5.7 min."]}}